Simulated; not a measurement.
{"formula": "Ta4Rh2N", "space_group": "Fd-3m", "property": "electric field gradients and quadrupole couplings", "method": {"name": "r²SCAN", "program": "dft", "known_error": "In our tests on 74 crystals, none a known magnet or with a U, 83 quadrupole couplings lay typically 10% from the measured ones, but small ones can be far off, and in four salts with nearly degenerate d orbitals Fe's Mössbauer splittings were mostly 1.6 to 3 times too large."}, "notes": ["The gradients are for atoms at rest. Vzz is the tensor's principal value of largest size. A coupling is the size of eQVzz/h, for the isotope's tabulated quadrupole moment Q (Stone, IAEA, INDC(NDS)-0833, 2021). A site's number counts its element's sites in the structure's order.", "Spin–orbit coupling is left out, which can move the gradients at and beside Ta. In our tests it moved some heavy elements' by next to nothing, and Bi's in Bi₂Se₃ by over half.", "The gradients are those of the magnetic state, whose order, uneven filling of the orbitals or slight distortion can give a site a gradient or an asymmetry that the structure's symmetry forbids. Where it makes a site's atoms differ, the largest is given. An NQR line leaves out the hyperfine field of that order, which would split it."], "caution": "Some of these results are doubtful; see the notes after them.", "structure": {"origin_choice": 2, "cell": {"a": 11.842}, "sites": [["Ta", "16c", 0, 0, 0], ["Ta", "48f", 0.4426, 0.125, 0.125], ["Rh", "32e", 0.2126, 0.2126, 0.2126], ["N", "16d", 0.5, 0.5, 0.5]], "relaxed_in": "r²SCAN", "starting_structure": "a calculated one from the Alexandria database"}, "values": {"sites": {"Ta1": {"Vzz_1e21_V_per_m2": -12.0, "asymmetry": 0.0, "isotope": "181Ta", "quadrupole_coupling_size_MHz": 919, "highest_NQR_line_MHz": 197}, "Ta2": {"Vzz_1e21_V_per_m2": -12.9, "asymmetry": 0.45, "isotope": "181Ta", "quadrupole_coupling_size_MHz": 988, "highest_NQR_line_MHz": 207}, "Rh": {"Vzz_1e21_V_per_m2": -1.58, "asymmetry": 0.0}, "N": {"Vzz_1e21_V_per_m2": 0.45, "asymmetry": 0.0, "Vzz_axis": "along ⟨111⟩", "isotope": "14N", "quadrupole_coupling_size_MHz": 0.221, "highest_NQR_line_MHz": 0.166}}}, "ground_state": {"method": "r²SCAN", "program": "dft", "energy_above_hull_meV_per_atom": 17, "magnetic_order": "ferromagnetic"}, "notes_on_the_results": {"notes": ["Among the atoms of N, Vzz lies along 4 different directions.", "By Löwdin's projections, N's p orbital along the axis of Vzz holds 1.39 electrons, and the two across it 1.40 each on average. These counts move charge from anions to cations, so they compare only between sites with like neighbours, and to about 0.03 electron. In our tests an imbalance of under 0.2 electron followed the gradient poorly.", "At Ta1, Ta2 and Rh, a coarser mesh of k-points may change the gradient by up to a quarter, or by 0.04 × 10²¹ V/m² where it is small.", "The remaining notes are on the crystal's structure and ground state.", "DFT often gives a metal weak moments that the real one lacks, so this one's may not be real.", "Spin–orbit coupling takes the ground state's density of states at the Fermi level from 0.62 to 0.84 per eV per atom. So large a change may come from a sharp peak, and is then unreliable."]}, "run_times": {"this_property": ["r²SCAN single point with electric field gradients, 2 runs (28 atoms, spin-polarised): 34 s (5×5×5 k-mesh) and 46 s (6×6×6 k-mesh) on 16 vCPUs (Intel Xeon).", "r²SCAN single point (28 atoms, 6×6×6 k-mesh, spin-polarised): 64 s on 16 vCPUs (Intel Xeon).", "Together these used 38 vCPU-minutes."]}}